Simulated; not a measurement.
{"formula": "MgIn2S4", "space_group": "Imma", "property": "the elastic constants, and the bulk, shear and Young's moduli", "method": {"name": "small strains, starting from the crystal as relaxed in vdW-DF2", "program": "VASP 6.6.1", "run_in": "vdW-DF2", "as_run": ["VASP strained the relaxed crystal, in vdW-DF2."], "by_quantity": ["elastic constant C₁₁, elastic constant C₁₂, elastic constant C₁₃, elastic constant C₃₃, elastic constant C₄₄, elastic constant C₆₆: vdW-DF2; in the model cell's axes, which needn't be the real crystal's"], "in_general": "The cell is strained slightly along each independent direction, its atoms are relaxed, and the elastic constants are read from the stresses, in the ground state's own method and magnetic order. The moduli are Hill's means for a dense polycrystal at 0 K. They say how a perfect crystal gives at first, and nothing of when it yields or breaks. Our DFT code, VASP or ABINIT gives the forces and stresses, and our own scripts fit the constants to them. Outside our DFT code they also relax the atoms, and they correct VASP's stress for its cutoff.", "caveats": ["The real crystal is a cubic spinel that is mostly inverse, with Mg and In mixed on the octahedral sites. This is an ordered model of the wholly inverse one, in Imma, whose a and b axes lie at 45° to the cube's."]}, "notes": ["VASP strained the relaxed crystal, in vdW-DF2."], "values": {"bulk_modulus_in_GPa": 56, "shear_modulus_in_GPa": 24, "Young's_modulus_in_GPa": 63}, "structure": {"cell": {"a": 7.876, "b": 7.815, "c": 11.029}, "sites": [["Mg", "4a", 0, 0, 0], ["In", "4c", 0.25, 0.25, 0.25], ["In", "4e", 0, 0.25, 0.6155], ["S", "8h", 0, 0.0113, 0.2395], ["S", "8i", 0.2251, 0.25, 0.0073]], "relaxed_in": "vdW-DF2", "starting_structure": "a guess, made by putting its elements into the structure of NiFe2O4 from the Materials Project"}, "notes_on_the_results": {"notes": ["Elastic constants in GPa (atoms relaxed under strains of about 1%, x along a and y in the plane of a and b): C₁₁ = 101, C₁₂ = 24.2, C₁₃ = 48.2, C₂₂ = 91.1, C₂₃ = 46.7, C₃₃ = 73.8, C₄₄ = 35.4, C₅₅ = 36.8, C₆₆ = 12.6.", "A polycrystal, by Hill's mean: bulk modulus 56.0 GPa, shear modulus 23.8 GPa, Young's modulus 62.6 GPa, Poisson's ratio 0.31."]}, "run_times": {"this_calculation": ["The learned potential PET-OMat, finite-difference Hessian to precondition DFT's relaxation, 6 runs (14 atoms): 11 to 12 s each on 4 vCPUs (AMD EPYC), summing to 69 s.", "VASP, vdW-DF2 relaxation in a fixed cell for the elastic constants, 6 runs (14 atoms, 8×8×8 k-mesh, 3 steps): 32 to 49 min each on 16 vCPUs, summing to 3.9 h.", "Together these used 62 vCPU-hours."]}}